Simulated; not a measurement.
{"formula": "Ce2UTaN6", "space_group": "P2_1/c", "property": "Bader charges", "method": {"name": "r²SCAN, with Bader's analysis of the density", "program": "our DFT code", "known_error": "In our tests on over 100 crystals, our DFT code's and VASP's mean charges of an element differed by 0.01 e in the median, and by about 0.3 e at most, in perchlorates, where our DFT code's match a calculation with all the electrons."}, "notes": ["A Bader charge is not an oxidation state: in a salt it's usually smaller, and in an alloy it also counts how the atoms share the space.", "Our own script averages the atoms' charges, and gives any maximum of the density on a bond between two like atoms of a non-metal or metalloid to those atoms.", "Electrons between the atoms, as in an electride, count as an atom's unless the density has a maximum there.", "The values leave out spin–orbit coupling.", "The remaining notes are on the crystal's structure and ground state.", "r²SCAN leaves the 4f electron of trivalent Ce at the Fermi level, which can make an insulator a metal. A partly filled 4f shell has several states in r²SCAN, and a calculation can end in one that is up to 0.1 eV per atom above the lowest.", "In our tests against measurement, r²SCAN bound U₂N₃ too strongly, by 0.12 to 0.15 eV per atom, though it had UN's formation energy right.", "DFT can miss strong correlation in the 5f bands of uranium, so the real states at the Fermi level may be quite different.", "r²SCAN can give a metal moments that are too large, or that the real one lacks, and can choose the wrong order."], "values": {"mean_charges_e": {"Ce": 2.05, "U": 2.52, "Ta": 2.64, "N": -1.54}, "mean_basin_volumes_Å3": {"Ce": 16.9, "U": 14.3, "Ta": 9.8, "N": 13.1}}, "structure": {"cell": {"a": 5.741, "b": 5.81, "c": 9.984, "beta": 124.95}, "sites": [["Ce", "4e", 0.2589, 0.0433, 0.7497], ["U", "2a", 0, 0, 0], ["Ta", "2d", 0.5, 0, 0.5], ["N", "4e", 0.1495, 0.0311, 0.2562], ["N", "4e", 0.2668, 0.698, 0.0571], ["N", "4e", 0.3561, 0.2024, 0.0544]], "relaxed_in": "r²SCAN", "starting_structure": "a calculated one from the Alexandria database"}, "ground_state": {"method": "r²SCAN", "program": "our DFT code", "energy_above_hull_meV_per_atom": 35, "magnetic_order": "ferromagnetic"}, "run_times": {"this_property": ["Our DFT code, r²SCAN single point with Bader charges (20 atoms, 336 k-points, spin-polarised): 4.9 min on 16 vCPUs (Intel Xeon)."]}}